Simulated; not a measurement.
{"formula": "Rb4SrPu3O12", "space_group": "Im-3m", "property": "band gap", "method": {"name": "HSE06, without phonons or spin–orbit coupling", "program": "dft", "known_error": "We have no test on such magnets, and in our tests on four magnetic dioxides of actinides HSE06 missed the measured gap by 0.3 eV on average."}, "notes": ["Whether the gap is direct is left open, since the calculated cell is nearly 4 copies of a smaller one, whose bands it folds together.", "HSE06 with spin–orbit coupling isn't set up here for magnets.", "Spin–orbit coupling, which is left out, splits a partly filled f shell, and may change this gap markedly.", "The remaining notes are on the crystal's structure and ground state.", "A partly filled 5f shell has several states in r²SCAN, and a calculation can end in one that is up to 0.1 eV per atom above the lowest, with another gap and another ranking of the magnetic orders.", "r²SCAN puts the filled 5f levels of plutonium too high and the empty ones too low, so the real gap may be much wider than r²SCAN's, as it was by 1.5 to 2 eV in our tests of three dioxides.", "The ground state's two gaps alone don't show whether spin–orbit coupling has inverted the bands.", "r²SCAN can choose the wrong magnetic order, or give one to a crystal that really has none."], "caution": "The crystal's structure or ground state is in some doubt; see the notes after the results.", "structure": {"cell": {"a": 8.688}, "sites": [["Rb", "8c", 0.25, 0.25, 0.25], ["Sr", "2a", 0, 0, 0], ["Pu", "6b", 0, 0.5, 0.5], ["O", "12d", 0.25, 0, 0.5], ["O", "12e", 0.282, 0, 0]], "relaxed_in": "r²SCAN", "starting_structure": "a calculated one from the Alexandria database"}, "values": {"band_gap_eV": 1.99, "gap_type": null, "least_direct_gap_eV": null, "band_gap_with_spin_orbit_eV": null}, "ground_state": {"method": "r²SCAN", "program": "dft", "energy_above_hull_meV_per_atom": 0, "band_gap_eV": 0.41, "band_gap_with_spin_orbit_eV": 0.15, "magnetic_order": "ferromagnetic"}, "notes_on_the_results": {"notes": ["The remaining notes are on the crystal's structure and ground state.", "The ground state's moments on plutonium are the spins alone, without the orbital moments that spin–orbit coupling brings. The real moments on plutonium, and their order, may be quite different, or they may vanish."]}, "run_times": {"this_property": ["HSE06 single point with band energies, 2 runs (20 atoms, 3×3×3 k-mesh, bands at 5 k-points, spin-polarised): 3.3 to 4.5 min each on 16 vCPUs (Intel Xeon).", "PBEsol+U single point, 2 runs (20 atoms, 2×2×2 k-mesh, spin-polarised): 10 to 12 s each on 4 vCPUs (Intel Xeon).", "PBEsol+U search for the lowest filling of the orbitals (20 atoms, 2×2×2 k-mesh, spin-polarised, light settings): 3.4 min on 4 vCPUs (Intel Xeon).", "Together these used 2.3 vCPU-hours."]}}